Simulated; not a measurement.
{"formula": "TaNb14Ge", "space_group": "P4/mmm", "property": "Bader charges", "method": {"name": "r²SCAN, with Bader's analysis of the density", "program": "our DFT code", "known_error": "In our tests on over 100 crystals, our DFT code's and VASP's mean charges of an element differed by 0.01 e in the median, and by about 0.3 e at most, in perchlorates, where our DFT code's match a calculation with all the electrons."}, "notes": ["Sites are numbered by element in the order of the structure's list, and are given only where an element's atoms differ by 0.05 e or more.", "A Bader charge is not an oxidation state: in a salt it's usually smaller, and in an alloy it also counts how the atoms share the space.", "Our own script averages the atoms' charges, and gives any maximum of the density on a bond between two like atoms of a non-metal or metalloid to those atoms.", "Electrons between the atoms, as in an electride, count as an atom's unless the density has a maximum there.", "The values leave out spin–orbit coupling."], "values": {"mean_charges_e": {"Ta": -0.1, "Nb": 0.09, "Ge": -1.17}, "charges_of_unlike_sites_e": {"Nb1": -0.07, "Nb2": 0.03, "Nb3": 0.09, "Nb4": 0.09, "Nb5": 0.12}, "mean_basin_volumes_Å3": {"Ta": 18.8, "Nb": 17.6, "Ge": 20.7}}, "structure": {"cell": {"a": 6.586, "c": 6.594}, "sites": [["Ta", "1a", 0, 0, 0], ["Nb", "1b", 0, 0, 0.5], ["Nb", "1d", 0.5, 0.5, 0.5], ["Nb", "2e", 0, 0.5, 0.5], ["Nb", "2f", 0, 0.5, 0], ["Nb", "8r", 0.2492, 0.2492, 0.2516], ["Ge", "1c", 0.5, 0.5, 0]], "relaxed_in": "r²SCAN", "starting_structure": "a calculated one from the Alexandria database"}, "ground_state": {"method": "r²SCAN", "program": "our DFT code", "energy_above_hull_meV_per_atom": 47, "magnetic_order": "none"}, "run_times": {"this_property": ["Our DFT code, r²SCAN single point with Bader charges (16 atoms, 686 k-points): 33 s on 16 vCPUs (AMD EPYC)."]}}